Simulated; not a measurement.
{"formula": "Sr2SnS3F2", "space_group": "Pnma", "property": "elastic stiffness", "method": {"name": "r²SCAN, from the stresses under strains of about 1% with the atoms relaxed, at 0 K", "program": "dft", "known_error": "In our tests of r²SCAN on semiconductors and insulators without moments, the bulk modulus was typically 6% from the measured one (167 crystals), and the shear modulus 4%, mostly too high (57)."}, "notes": ["The constants are the independent ones, in Voigt's notation, with x along a and y in the plane of a and b.", "The first three moduli are a polycrystal's, as Hill's means of Reuss's and Voigt's bounds, and they give the sound speeds and the Debye temperature. The hydrostatic bulk modulus is a single crystal's, in the limit of zero pressure. The minimum conductivity is Cahill's estimate of what vibrations alone would carry in the same solid fully disordered, at high temperature, and isn't the crystal's.", "An elastically stable crystal can still have unstable vibrations.", "The values leave out spin–orbit coupling.", "The remaining notes are on the crystal's structure and ground state.", "The gap in r²SCAN is typically 20 to 30% too narrow, by our tests."], "structure": {"cell": {"a": 5.967, "b": 18.898, "c": 5.975}, "sites": [["Sr", "8d", 0.2469, 0.073, -0.0024], ["Sn", "4c", 0.343, 0.25, 0.5727], ["S", "4c", 0.2511, 0.25, -0.0238], ["S", "8d", 0.2571, 0.6326, -0.0137], ["F", "8d", 0.0008, 0.4997, 0.2525]], "relaxed_in": "r²SCAN", "starting_structure": "a measured one from the Crystallography Open Database"}, "values": {"bulk_modulus_GPa": 50.4, "shear_modulus_GPa": 28.9, "young_modulus_GPa": 72.7, "poisson_ratio": 0.26, "elastically_stable": true, "elastic_constants_GPa": {"C11": 93.8, "C12": 38.7, "C13": 22.8, "C22": 92.8, "C23": 37.1, "C33": 75.4, "C44": 31.7, "C55": 25.8, "C66": 34.4}, "density_g_per_cm3": 4.22, "hydrostatic_bulk_modulus_GPa": 49.7, "bulk_modulus_bounds_GPa": [49.7, 51.0], "shear_modulus_bounds_GPa": [28.4, 29.3], "universal_anisotropy_index": 0.17, "bulk_over_shear_modulus": 1.75, "young_moduli_along_x_y_z_GPa": [76.8, 65.9, 59.9], "linear_compressibilities_along_x_y_z_per_TPa": [6.65, 4.36, 9.11], "longitudinal_sound_speed_km_per_s": 4.59, "transverse_sound_speed_km_per_s": 2.61, "mean_sound_speed_km_per_s": 2.91, "debye_temperature_K": 313, "minimum_lattice_thermal_conductivity_W_per_m_K": 0.72}, "ground_state": {"method": "r²SCAN", "program": "dft", "energy_above_hull_meV_per_atom": 0, "magnetic_order": "none"}, "run_times": {"this_property": ["r²SCAN relaxation in a fixed cell for the elastic constants, 7 runs (32 atoms, 32 k-points): from 21 s (2 steps) to 45 s (5 steps) on 16 vCPUs (AMD EPYC), summing to 3.9 min."]}}